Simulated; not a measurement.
{"property": "core-level binding energies and their shifts (XPS)", "surface": "bare Cu(111)", "species": "What this step leaves on the surface.", "step": "Dissociative adsorption, on bare Cu(111): H₂ dissociates at a bond to H", "equation": "H₂ → H* + H*", "notation": "A star marks what is bound to the surface.", "molecules": ["H₂, hydrogen"], "structure_from": "r²SCAN+rVV10 in our DFT code relaxed it, after a search with a learned potential. In that functional the step's energy is -0.73 eV, where a negative one is downhill. That doesn't show that the step occurs, and the product may have lower forms.", "series": ["Core levels after a step on several surfaces: H₂ dissociates at a bond to H, changing the surface", "Core levels after a step on bare Cu(111): HY dissociates at a bond to H, changing the molecule HY"], "slab": "The slab was cut from the bulk crystal, with 4 atomic layers. The lowest 2 are held at the bulk's places. Here its cell has 64 Cu and 2 H in all, on 0.88 nm², which makes 1.14 of the added species per nm².", "definition": "A binding energy is the energy that takes one electron out of that atom's core shell, with the other electrons relaxed and the nuclei held, as in the main line of an X-ray photoelectron spectrum (XPS). It counts from the Fermi level. For a shift from a gas, the clean face's work function is added. A shift is this line less the other, so that a positive one is a higher binding energy. Its initial-state part is the change in the depth of the shell's Kohn–Sham level without a hole, and its final-state part is the rest, which is negative where the hole is better screened. Satellites, multiplets and vibrations are left out.", "method": "Plane-wave PAW DFT in VASP 6.6.1, in r²SCAN, RPBE and PBEsol, all on that one structure, with a cutoff of 450 eV, real-space projectors, Gaussian smearing of 0.15 eV, a shifted 4×4 mesh, and the Coulomb kernel cut off across the vacuum. The PAW files are Cu and H. Each energy is the difference of two self-consistent total energies, with and without the hole (ΔSCF). The hole is spherical and has no spin, and the rest of the core is frozen. The runs have no spin. The electron goes to the Fermi level. Our own classical correction, for a charge and its mirror image with the calculated dipole, takes out the repulsion of the hole's periodic images. Charges are Bader's, from critic2, and count the hole's own. They're only a rough guide to a shift, since a hole makes its atom's basin swell, and the border between two atoms of one element moves easily. So a species' gain of Bader electrons overstates what the hole draws from the slab, most of all where its atom is bonded to the surface. A bond here is a distance within about 0.4 Å of the sum of two covalent radii.", "scale": "The calculation gives only differences, so each functional is made to match one measured line of each element, which no shift depends on: Cu 2p3/2 at 932.7 eV from the Fermi level in copper (as given by the X-Ray Data Booklet).", "known_errors": "Our lab check was on faces of metals, clean and with atoms or small molecules. r²SCAN missed 19 measured shifts of the substrate's own top atoms by 0.07 eV on average, or 20% of their mean size (RPBE by 0.06 eV and PBEsol by 0.06 eV), and by 0.1 at most, and had the right sign in 15 of the 15 of 0.2 eV or more. It missed 34 binding energies by 0.20 eV on average, or 0.05% (RPBE by 0.26 eV and PBEsol by 0.27 eV), and by 0.7 at most. In a change of those from one species or surface to another it missed by 0.29 eV, or 23% of the changes' mean size. That met our own marks. On the molecules by which we chose the PAW files, r²SCAN's shifts differed on average from those of all-electron PySCF, whose whole core relaxes, by 0.09 eV for Cu (16%; 3 molecules; 0.10 eV in the final-state part alone). In tests on Al, Cu or Ru, a line moved by 0.02 eV on average and 0.07 at most with the holes twice as far apart, at the same coverage (6 holes, in PBEsol); by 0.01 eV on average and 0.02 at most with a finer k-mesh (6 holes, in PBEsol); by 0.04 eV on average and 0.14 at most with a cutoff of 600 eV and exact projectors (6 holes, in r²SCAN). At the top of a tall species the holes' distance moved one by 0.11 eV. No thicker slab of a metal was tested. No shift of a surface species from a free molecule was checked against measurements, and such a one also has the error of the face's vacuum level. The lines are for this coverage, and include the field of the species in the other cells. In three PBEsol tests outside metals, a quarter of the coverage moved a line by 0.14 to 0.37 eV, or 14 to 27% of the species' change to the vacuum level. A line also depends on its structure: bonds 0.02 Å shorter moved one molecule's Hf 4f by 0.22 eV.", "substrate": {"about": "Its own lines are of a hole in a supercell of 64 atoms of the bulk crystal, at the slab's calculated lattice. The scales' crystals have lattices of their own, so even a pure metal's line can differ a little from the one that sets its scale.", "binding_energy_eV": {"Cu 2p3/2": {"r²SCAN": 932.8, "RPBE": 932.81, "PBEsol": 932.81}}, "clean_face's_work_function_eV": {"r²SCAN": 4.85, "RPBE": 4.61, "PBEsol": 4.92}, "work_function_with_the_species_in_r²SCAN_eV": 4.86}, "lines": [{"line": "Cu 2p3/2", "atom": "Cu1", "which_is": "surface Cu bonded to 2 H and 9 Cu", "atoms_like_it_with_itself": 1, "bond_lengths_ang": {"H": [1.73, 1.73], "Cu": "2.51 to 2.59"}, "height_over_the_clean_face's_outermost_heavy_atom_ang": 0.1, "binding_energy_eV": {"r²SCAN": 932.86, "RPBE": 932.88, "PBEsol": 932.9}, "shifts": [{"from": "the substrate's own line", "eV": {"r²SCAN": 0.06, "RPBE": 0.07, "PBEsol": 0.09}, "initial-state_part_in_r²SCAN_eV": 0.08, "final-state_part_in_r²SCAN_eV": -0.02}], "in_r²SCAN": {"bader_charge_without_and_with_the_hole_e": [0.17, 0.68], "correction_for_the_hole's_images_already_included_eV": 0.0}}, {"line": "Cu 2p3/2", "atom": "Cu2", "which_is": "surface Cu bonded to H and 9 Cu", "atoms_like_it_with_itself": 4, "bond_lengths_ang": {"H": [1.73], "Cu": "2.51 to 2.55"}, "height_over_the_clean_face's_outermost_heavy_atom_ang": 0.0, "binding_energy_eV": {"r²SCAN": 932.7, "RPBE": 932.72, "PBEsol": 932.72}, "shifts": [{"from": "the substrate's own line", "eV": {"r²SCAN": -0.1, "RPBE": -0.09, "PBEsol": -0.09}, "initial-state_part_in_r²SCAN_eV": -0.13, "final-state_part_in_r²SCAN_eV": 0.03}], "in_r²SCAN": {"bader_charge_without_and_with_the_hole_e": [0.07, 0.56], "correction_for_the_hole's_images_already_included_eV": 0.0}}], "agreement_of_the_functionals": {"shifts_whose_sign_they_agree_on": 0, "shifts_whose_sign_they_disagree_on": 0, "other_shifts_within_0.1_eV_of_zero_in_one_or_more": 2, "their_mean_span": "0.03 eV, where the shifts are nearly zero"}, "clean_face's_top_atoms'_binding_energies_in_r²SCAN_eV": ["Cu bonded to 9 Cu, 0.0 Å deep: 932.48", "Cu bonded to 12 Cu, 2.0 Å deep: 932.77"], "structure": {"about": "In Å, with z along the outward normal. The atoms with lines are numbered, and the rest of the species and the slab's nearest atoms follow.", "cell_ang": [[10.07, 0.0, 0.0], [-5.035, 8.721, 0.0], [0.0, 0.0, 18.0]], "atoms": ["Cu1 0.00 0.00 0.00", "Cu2 -2.51 0.00 -0.07", "H 1.29 -0.75 0.88", "H -1.28 0.74 0.89", "Cu -1.26 2.17 -0.07", "Cu -2.51 -1.44 -2.14", "Cu -3.78 -2.18 -0.12", "Cu -5.03 0.00 -0.13", "Cu 1.26 -2.18 -0.07", "Cu 2.52 0.00 -0.07", "Cu -3.76 0.72 -2.15", "Cu -1.27 -2.21 -0.13", "Cu -3.79 2.19 -0.12", "Cu -1.24 0.72 -2.16", "Cu 1.28 2.21 -0.13", "Cu 0.00 -1.45 -2.15", "Cu 1.25 0.72 -2.14", "Cu -2.51 2.90 -2.15", "Cu -5.03 -1.45 -2.15"]}, "run_times": ["the ground state of a slab in VASP, in PBEsol and then RPBE and then r²SCAN (66 atoms): 1,242 s on 16 vCPUs (AMD EPYC).", "a core hole of a slab in VASP, in PBEsol and then RPBE and then r²SCAN, 2 runs (66 atoms): 843 to 1,630 s each on 16 vCPUs (AMD EPYC, Intel Xeon)."]}